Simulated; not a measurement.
{"formula": "La2Ir3CuSb4", "space_group": "P-4m2", "property": "optical response and colour of a metal", "method": {"name": "r²SCAN", "program": "dft", "known_error": "In our tests on 21 metals, its reflectance near 633 nm missed the measured one by 4 percentage points in the median, but by 19 to 28 in copper, TiN and AuAl₂, and in an earlier test by 38 in VN."}, "notes": ["The spectrum is that of independent particles, without local fields or spin–orbit coupling. The free electrons' damping isn't calculated, but taken as 0.1 eV. The transitions between bands are smeared by 0.1 eV, and their lifetimes, which would smooth peaks and dips, are left out.", "A reflectance is a flat surface's at normal incidence, and the colour is that of its mirror reflection in daylight. They and ε are means over polarisations. The film is free-standing and has that mean ε, and the sunlight is AM1.5G. The sphere is far smaller than the wavelength, and a value for a range is a mean over photon energy. The dip is the lowest clear local minimum from 390 to 750 nm, and its place is only rough.", "r²SCAN misplaces the f levels of La, so the transitions from or to them are unreliable.", "The lowest plasmon is taken as the first energy at which ε₁ rises through zero with an ε₂ under 2, or under 5 if that zero is sharp. The strongest peak of energy loss can lie far higher. Over 8 eV ε₁ often grazes zero, so the plasmon can be many eV wide, and another zero could have counted. Its energy hasn't been tested against measurement."], "structure": {"cell": {"a": 4.599, "c": 10.384}, "sites": [["La", "2g", 0, 0.5, 0.2438], ["Ir", "1a", 0, 0, 0], ["Ir", "2g", 0, 0.5, 0.6199], ["Cu", "1b", 0.5, 0.5, 0], ["Sb", "1c", 0.5, 0.5, 0.5], ["Sb", "1d", 0, 0, 0.5], ["Sb", "2g", 0, 0.5, 0.8713]], "relaxed_in": "r²SCAN", "starting_structure": "a calculated one from the Alexandria database"}, "values": {"unscreened_plasma_energy_of_free_electrons_eV": 3.85, "least_unscreened_plasma_energy_over_polarisations_eV": 2.41, "polarisation_of_plasmon_and_onset": "across c", "lowest_plasmon_eV": 15.43, "interband_onset_eV": null, "reflectance_percent": {"450 nm": 42, "550 nm": 39, "633 nm": 40, "650 nm": 41}, "permittivity_at_633_nm": {"ε1": 3.1, "ε2": 11}, "dip_in_reflectance": {"wavelength_nm": 560, "reflectance_percent": 38}, "interband_ε2": {"0.5 eV": 46, "0.75 eV": 33, "1 eV": 24, "1.25 eV": 19, "1.5 eV": 13, "2 eV": 11, "3 eV": 11, "5 eV": 8.4}, "colour_CIELAB": {"L*": 69, "a*": 1, "b*": -2, "C*": 2}, "sunlight_absorbed_by_an_opaque_piece_percent": 49, "daylight_through_a_10_nm_film_percent": 36, "width_of_hyperbolic_range_eV": 0.0, "absorption_of_a_small_sphere_in_water_um2_per_um3": {"400 to 700 nm": 16, "700 to 1350 nm": 8.7}, "mean_interband_ε2_from_800_to_2500_nm": 25}, "ground_state": {"method": "r²SCAN", "program": "dft", "energy_above_hull_meV_per_atom": 39, "magnetic_order": "none"}, "notes_on_the_results": {"notes": ["The free electrons' plasma energy is 3.85 eV (4.4 across c and 2.4 along c). The plasmon is given for light polarised across c, where the crystal conducts best. That polarisation's ε₁ first rises through zero at 1.70 eV, but with an ε₂ of 11 that is too damped to count as a plasmon. The lowest zero that is sharp, or has little loss, is the plasmon at 15.43 eV.", "Up to 8 eV, the mean ε₂ of the transitions between bands has a local peak of 9.7 at 6.1 eV. For light polarised across c, the ε₂ of the transitions between bands is already over 1 at 0.3 eV, the lowest energy that is looked at, so no onset is given. A clear window, in which it stays under 1 just above the plasmon, is looked for only where the plasmon lies under 5 eV.", "At 633 nm, depending on the polarisation, it reflects 39% across c and 42% along c, a contrast of 3 points.", "The absorption of a small sphere of it in water has no strong, clear peak between 0.5 and 5 eV, but rises to 49 μm² per μm³ by 5 eV. The sphere's plasmon needs ε₁ near −3.5 and a small ε₂.", "From 6.11 eV to 6.20 eV, ε₁ is negative for one polarisation and positive for another, and that is the widest of several such stretches. But to count as hyperbolic it has to be larger in size than ε₂ in both, and no such range is 0.05 eV wide. Within that stretch it comes nearest at 6.16 eV, where ε is 0.31 + 10i across c and −0.24 + 8.9i along c."]}, "run_times": {"this_property": ["r²SCAN single point with independent-particle optics (10 atoms, 294 k-points, 147-point k-mesh for the optics, 180 bands, k·p interpolation between the k-points): 1.8 min on 4 vCPUs (AMD EPYC)."]}}